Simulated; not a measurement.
{"formula": "K2Cu2MnCl6", "space_group": "C2/m", "property": "relaxed structure and formation energy", "method": {"name": "r²SCAN+U+rVV10 (U = 1.7 eV on Mn)", "program": "dft", "known_error": "On oxides and halides with a U in our tests, it missed measured formation enthalpies by 0.03 eV per atom and volumes by 2% on average. Its competing phases and elements may have used any of our builds. Put on one zero, their energies agreed within 0.13 meV per atom in nine of ten, but about one magnetic run in fifty ended in another state."}, "notes": ["A learned potential took the relaxation's first steps, and DFT finished it. No distortion of lower symmetry was looked for, except any that an order of spins or orbitals brings, so the crystal may be unstable against one.", "The hull is built from a list of measured and predicted phases of these elements, in the same method. Most of those were relaxed by a learned potential and then loosely by DFT, which in a few left the potential's cell as it was.", "The energies of the metals with a U, and of O₂, F₂ and Cl₂, each have a shift that is fitted to measured formation enthalpies.", "A label such as Cl1 counts that element's sites, in the structure's order.", "The formation energy is relative to bcc K, fcc Cu, Mn's fitted energy and Cl₂'s fitted energy.", "Our list of phases has no other structure of this formula, so none was compared.", "r²SCAN binds monovalent Cu in halides too weakly against divalent Cu and the metal, by 0.3 to 0.5 eV for each Cu atom in our tests against measurement. So it makes the real CuCl, CuBr and CuI unstable, and halides with less Cu too stable.", "Its gap is called direct or indirect in the zone of the magnetic cell, which is twice as large as the crystal's primitive cell and folds its bands.", "In our tests on five chlorides and bromides, the gap in r²SCAN with a U was up to 1.5 eV too narrow.", "r²SCAN+U+rVV10 can choose the wrong magnetic order, or give one to a crystal that really has none."], "values": {"formation_energy_eV_per_atom": -1.441, "energy_above_hull_meV_per_atom": 50, "band_gap_eV": 2.29, "gap_is_direct": true, "least_direct_gap_eV": 2.29, "density_g_per_cm3": 2.95, "volume_Å3_per_atom": 24.18, "magnetic_order": "antiferromagnetic", "kind_of_order_is_decided_in_this_method": true, "net_moment_μB_per_formula_unit": 0.0, "dimensions_of_bonding": 3, "is_polar": false, "nearest_neighbours_Å": {"Cu–Cl": 2.21, "Mn–Cl": 2.52, "K–Cl": 3.09}, "neighbours": {"K": "10 Cl (5 at 3.09 to 3.23 and 5 at 3.67 to 4.02 Å) and 1 Cu at 3.57 Å [2 more Cl at 4.38 Å]", "Cu": "3 Cl (1 at 2.21 and 2 at 2.23 Å) and 1 Cu at 2.60 Å [CuCl₃, with angles of 109 and 122°]", "Mn": "6 Cl (4 at 2.52 and 2 at 2.55 Å) [MnCl₆ octahedron, angles 86 to 94°]", "Cl1": "1 Cu at 2.21 Å, 1 Mn at 2.55 Å (Cu–Cl–Mn 176°) and 3 K (1 at 3.09 and 2 at 3.67 Å)", "Cl2": "1 Cu at 2.23 Å, 1 Mn at 2.52 Å (Cu–Cl–Mn 130°) and 3 K (1 at 3.12, 1 at 3.23 and 1 at 3.92 Å)"}, "lowest_mixture_of_other_formulas": [{"formula": "KMnCl3", "space_group": "Pnma", "share_of_atoms": 0.455, "formation_energy_eV_per_atom": -1.919, "structure_is_from": "the Materials Project"}, {"formula": "K2Cu2Cl5", "space_group": "Ima2", "share_of_atoms": 0.409, "formation_energy_eV_per_atom": -1.385, "structure_is_from": "Alexandria"}, {"formula": "Cu3Cl4", "space_group": "I-42m", "share_of_atoms": 0.08, "formation_energy_eV_per_atom": -0.661, "structure_is_from": "OQMD"}, {"formula": "Cu", "share_of_atoms": 0.057}], "energy_above_that_mixture_meV_per_atom": 50}, "structure": {"cell": {"a": 12.369, "b": 7.076, "c": 7.114, "beta": 121.31}, "sites": [["K", "4i", 0.2341, 0, 0.7043], ["Cu", "4i", 0.4438, 0, 0.2867], ["Mn", "2a", 0, 0, 0], ["Cl", "4i", 0.2364, 0, 0.1413], ["Cl", "8j", 0.0501, 0.2427, 0.2943]], "relaxed_in": "r²SCAN+U+rVV10 (U = 1.7 eV on Mn)", "before_relaxation": {"source": "a calculated one from the Alexandria database", "space_group": "C2/m", "cell": {"a": 12.435, "b": 7.184, "c": 7.324, "beta": 120.99}, "sites": [["K", "4i", 0.2287, 0, 0.7001], ["Cu", "4i", 0.4447, 0, 0.2832], ["Mn", "2a", 0, 0, 0], ["Cl", "4i", 0.2358, 0, 0.1371], ["Cl", "8j", 0.0472, 0.2403, 0.2856]]}}, "notes_on_the_results": {"notes": ["Through its 3 Cl, Cu shares corners with 3 Mn. Through its 6 Cl, Mn shares corners with 6 Cu. That count leaves out K.", "Occupations of the d shells' natural orbitals, out of 1 for each spin, with U = 1.7 eV on Mn: Mn, majority 1.00 × 3, 0.99 × 2 and minority 0.10, 0.09, 0.03 × 3."]}, "run_times": {"relaxation_and_ground_state": ["The learned potential PET-OMat, first guess at the structure, which DFT may not use (11 atoms): 8 s on 4 vCPUs (AMD EPYC).", "r²SCAN+U+rVV10 single point, 4 runs (11 atoms, 48 k-points, spin-polarised): from 25 s to 27 s (light settings) on 4 vCPUs (Intel Xeon), summing to 1.7 min.", "r²SCAN+U+rVV10 single point, 8 runs (spin-polarised): from 13 s (22 atoms, 24 k-points, light settings) to 35 s (22 atoms, 72 k-points) on 16 vCPUs (Intel Xeon), summing to 2.6 min.", "r²SCAN+U+rVV10 relaxation (11 atoms, 48 k-points, spin-polarised, 6 steps): 19 s on 16 vCPUs (Intel Xeon).", "r²SCAN+U+rVV10 single point with band energies, 2 runs (22 atoms, 72 k-points, spin-polarised): 43 s (bands at 7 k-points) and 57 s (bands at 72 k-points) on 16 vCPUs (Intel Xeon).", "Together these used 82 vCPU-minutes."]}}